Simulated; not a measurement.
{"formula": "ZrSiO4", "space_group": "I4_1/amd", "property": "a dopant's or impurity's charge states, levels and formation energy", "of": {"defect": "interstitial H"}, "series": ["Guests between the atoms in ZrSiO4 (I4_1/amd)", "H between the atoms in different crystals"], "results": {"r²SCAN": {"method": {"name": "r²SCAN supercell at one k-point, searched from several starting structures in PBEsol, corrected for its size, and set against HSE06's band edges, with the energies of the states that are stable or nearly so from a larger supercell of 252 atoms", "program": "VASP 6.6.1 for the supercells and the alignment of the band edges, and our DFT code for the host's permittivities, gap in HSE06 and competing phases, with our own scripts for the search, the relaxations and the size correction", "known_error": "As it's run here, 10 levels of interstitial hydrogen were 0.07 eV from measured ones on average, or 25% of their mean depth, and mostly too deep. The tests of the method as it's run here weren't blind: the calculation, and our rules for which values count, were refined after results on those cases had been seen, though nothing was fitted to them. With earlier builds and no larger supercell, a blind test passed our mark on hydrogen in eight semiconductors, whose depths were 0.07 eV from measured ones on average (17% of the mean depth). In wide gaps hydrogen came out deep where a shallow state is also seen. Formation energies were checked only for 8 interstitial 3d metals in Si, and were 0.43 eV (16%) from measured ones on average, and mostly too low.", "formation_energies": "They are VASP's, all lowered by 0.03 eV, which is our DFT code's difference from it on single points at a charge of +1, each with its own elements. That is because VASP's PAW files here are lighter."}, "values": {"host_band_gap_in_HSE06_eV": 6.45, "stable_charges": [1, -1], "transition_levels": [{"charges": "+1/-1", "above_valence_band_eV": 4.63, "below_conduction_band_eV": 1.81}], "formation_energy_with_fermi_level_at_valence_band_top_eV": {"+1": -1.91, "-1": 7.35}, "formation_energy_with_fermi_level_in_mid_gap_eV": 1.31, "growth_for_these_energies": {"favours_the_defect": "most", "chemical_potentials_from_elements_at_0_K_eV": {"H": -0.71}, "in_equilibrium_with": ["H₂ gas at 1000 K and 1 bar"]}}, "bader_charges": {"method": "Bader's partition of r²SCAN's density in our DFT code, on VASP's structures and spins, in units of e. They are usually much smaller than formal charges.", "by_the_cell's_charge": {"+1": {"guest": 0.64, "nearest_neighbours": [{"element": "O", "count": 1, "mean_charge": -1.47, "in_the_perfect_crystal": -1.52}]}, "−1": {"guest": -0.75, "nearest_neighbours": [{"element": "Si", "count": 2, "mean_charge": 3.29, "in_the_perfect_crystal": 3.32}]}}}, "second_code": {"method": "Our DFT code repeated the stable states in r²SCAN as single points on VASP's structures and spins, with its own PAW files and its own energies of the elements. It then searched each for a lower electronic state, with the spin free and the atoms held. The structures, the band edges, any change in a larger supercell and any hydrogen-like estimate are taken from the first calculation, so those aren't checked.", "levels_above_valence_band": {"(+1/−1)": {"VASP_eV": 4.63, "dft_eV": 4.66, "difference_as_percent_of_the_gap": 0.4}}, "formation_energy_from_the_elements_in_mid_gap": {"VASP_eV": 0.63, "dft_eV": 0.6, "difference_as_percent": -4.2}, "search_by_charge": {"+1": "It found no state more than 0.05 eV lower.", "−1": "It found no state more than 0.05 eV lower."}}, "g0w0": {"method": "Our DFT code ran G₀W₀ from r²SCAN, without spin–orbit coupling, on the host's own cell, with a k-mesh of 3×3×3, and on the defect's closed shells, with the supercell's 96 sites and one k-point. A closed shell's quasiparticle gives the level with the atoms held, and our own code corrects that for the cell's size, taking its charge as a point. VASP's energy of the relaxation that follows is added where an electron leaves, and subtracted where one arrives. A level that takes several electrons at once is the mean of its steps. These levels weren't converged in the cell's size or checked against measurements, and a d or f level can depend strongly on the functional from which G₀W₀ starts.", "host's_gap_eV": 7.19, "levels": {"(+1/−1)": {"r²SCAN's_level_as_percent_of_HSE06's_gap": 72, "G₀W₀'s_level_above_its_valence_band_eV": 5.09, "as_percent_of_its_gap": 71, "steps": [{"from_charge": 1, "to_charge": 0, "G₀W₀'s_level_with_the_atoms_held_eV": 6.87, "r²SCAN's_relaxation_energy_eV": 0.2, "change_in_a_larger_supercell_eV": -0.01}, {"from_charge": -1, "to_charge": 0, "G₀W₀'s_level_with_the_atoms_held_eV": 1.91, "r²SCAN's_relaxation_energy_eV": 1.61, "change_in_a_larger_supercell_eV": -0.01}]}}}}, "HSE06": {"method": {"name": "HSE06 supercell at one k-point, with the atoms relaxed from where r²SCAN left them after a search in PBEsol, and corrected for its size, with r²SCAN's changes of energy in a larger supercell of 252 atoms", "program": "Our DFT code, after the semilocal runs in VASP 6.6.1, with our own scripts for the search, the relaxations and the size correction", "known_error": "As it's run here, 10 levels of interstitial hydrogen were 0.06 eV from measured ones on average, or 23% of their mean depth. The tests of the method as it's run here weren't blind: the calculation, and our rules for which values count, were refined after results on those cases had been seen, though nothing was fitted to them. With an earlier build of VASP, no larger supercell and the atoms held, a blind test passed our mark on hydrogen in eight semiconductors, whose depths were 0.09 eV from measured ones on average (20% of the mean depth). In wide gaps hydrogen came out deep where a shallow state is also seen."}, "values": {"host_band_gap_eV": 6.46, "stable_charges": [1, -1], "transition_levels": [{"charges": "+1/-1", "above_valence_band_eV": 4.72, "below_conduction_band_eV": 1.74}]}}, "DD-RSH-CAM": {"method": {"name": "DD-RSH-CAM supercell at one k-point, with the atoms relaxed from where r²SCAN left them after a search in PBEsol, and corrected for its size, with r²SCAN's changes of energy in a larger supercell of 252 atoms", "program": "Our DFT code, after the semilocal runs in VASP 6.6.1, with our own scripts for the search, the relaxations and the size correction", "known_error": "As it's run here, 10 levels of interstitial hydrogen were 0.18 eV from measured ones on average, or 67% of their mean depth, and mostly too deep. We count that as a miss. The tests of the method as it's run here weren't blind: the calculation, and our rules for which values count, were refined after results on those cases had been seen, though nothing was fitted to them. With an earlier build of VASP, no larger supercell and the atoms held, a blind test passed our mark on hydrogen in eight semiconductors, whose depths were 0.13 eV from measured ones on average (29% of the mean depth). In wide gaps hydrogen came out deep where a shallow state is also seen."}, "values": {"host_band_gap_eV": 8.0, "stable_charges": [1, -1], "transition_levels": [{"charges": "+1/-1", "above_valence_band_eV": 5.85, "below_conduction_band_eV": 2.14}]}}}, "agreement": "The functionals r²SCAN, HSE06 and DD-RSH-CAM agree that this defect can turn positive (a donor level) or negative (an acceptor level), and that it is stable at a charge of +1 and −1. A level counts here however deep it is, and needn't dope the crystal. The one level that can be compared is (+1/−1): r²SCAN, HSE06 and DD-RSH-CAM put it 72%, 73% and 73% of the way up their gaps, and differ by 1% of the gap. These results aren't independent: the hybrids start from r²SCAN's structures and spins, or from each other's, and try no other charge, and r²SCAN takes HSE06's band edges.", "formation_energy_from_the_elements_in_mid_gap": {"about": "The guest comes from its element at 0 K, and any atom that it replaces returns to its own, so no compound limits their chemical potentials. The Fermi level is in the middle of HSE06's gap, and each method has its own lowest charge there. The elements have r²SCAN's structures and magnetic orders in each method, but for weak moments and moves worth under 0.05 eV, and any change that r²SCAN found in a larger supercell is added in each. Unless it's noted otherwise, the r²SCAN and rev-vdW-DF2 values are VASP's, shifted by our DFT code's difference from it on single points in r²SCAN. The HSE06 value comes from the same code and supercells as its levels, with no dispersion forces. The rev-vdW-DF2 value comes from single points in VASP on r²SCAN's structures and spins, at each charge within 0.5 eV of the lowest in r²SCAN. HSE06's and rev-vdW-DF2's formation energies haven't been checked against measurements.", "r²SCAN": {"program": "VASP, shifted towards our DFT code", "charge": 1, "energy_eV": 0.6}, "HSE06": {"program": "our DFT code", "charge": 1, "energy_eV": 0.51, "by_charge_with_fermi_level_at_valence_band_top_eV": {"+1": -2.72, "−1": 6.71}}, "rev-vdW-DF2": {"program": "VASP, shifted towards our DFT code", "charge": 1, "energy_eV": 0.65}, "agreement": {"on_the_sign": "they agree", "spread_eV": 0.14, "spread_as_percent_of_the_mean_size": 24}}, "explaining_quantities": {"about": "These are for the first supercell, and the charges that came out stable, except those whose energy is only an estimate. Each functional relaxes from the last one's structure, and stops once it's predicted to gain under 8 meV more (16 in r²SCAN, after its first step), so distances may be a few hundredths of an Å off its own minimum, or still the last one's. One k-point can split bonds that should be equal, by as much as 6% for a soft centre in a narrow gap, and so a splitting of that size doesn't show a real distortion. A guest's move off its site may be false too. Orbitals are Kohn–Sham ones at the supercell's one k-point, which misses the band edges, and count from that functional's own valence-band top with no correction for the cell's charge, so they aren't transition levels. The nearest atoms needn't all be bonded.", "host_band_edges_on_r²SCAN's_structure_with_the_mean_potentials_aligned": {"r²SCAN": {"valence_band_top_eV": 0.0, "conduction_band_bottom_eV": 5.23}, "HSE06": {"valence_band_top_eV": -0.82, "conduction_band_bottom_eV": 5.63}}, "host_static_permittivity_in_r²SCAN_principal_values": [11.9, 12.6, 12.6], "r²SCAN": {"moments_and_shares": "within VASP's atomic spheres", "by_charge": {"+1": {"nearest_atoms_Å": {"O": [1.03, 1.71, 2.37], "Si": [2.18]}, "largest_move_of_a_host_atom_Å": 0.39, "the_cell's_moment_μB": 0, "highest_filled_orbital": {"eV": -0.06, "percent_on_the_guest": 0}, "lowest_empty_orbital": {"eV": 5.16, "percent_on_the_guest": 0}}, "-1": {"no_atom_moved_in_this_functional": true, "nearest_atoms_Å": {"Si": [1.62, 1.62], "O": [2.03, 2.04]}, "largest_move_of_a_host_atom_Å": 0.2, "the_cell's_moment_μB": 0, "highest_filled_orbital": {"eV": 1.58, "percent_on_the_guest": 28}, "lowest_empty_orbital": {"eV": 5.26, "percent_on_the_guest": 0}}}}, "HSE06": {"moments_and_shares": "Hirshfeld's and Voronoi's, in our DFT code", "by_charge": {"+1": {"nearest_atoms_Å": {"O": [1.01, 1.74, 2.38], "Si": [2.16]}, "largest_move_of_a_host_atom_Å": 0.39, "the_cell's_moment_μB": 0, "highest_filled_orbital": {"eV": -0.05, "percent_on_the_guest": 0}, "lowest_empty_orbital": {"eV": 6.4, "percent_on_the_guest": 1}}, "-1": {"nearest_atoms_Å": {"Si": [1.62, 1.62], "O": [2.04, 2.04]}, "largest_move_of_a_host_atom_Å": 0.2, "the_cell's_moment_μB": 0, "highest_filled_orbital": {"eV": 1.67, "percent_on_the_guest": 37}, "lowest_empty_orbital": {"eV": 6.45, "percent_on_the_guest": 0}}}}, "DD-RSH-CAM": {"moments_and_shares": "Hirshfeld's and Voronoi's, in our DFT code", "by_charge": {"+1": {"nearest_atoms_Å": {"O": [0.97, 1.86, 2.38], "Si": [2.13]}, "largest_move_of_a_host_atom_Å": 0.37, "the_cell's_moment_μB": 0, "highest_filled_orbital": {"eV": -0.05, "percent_on_the_guest": 0}, "lowest_empty_orbital": {"eV": 7.93, "percent_on_the_guest": 1}}, "-1": {"nearest_atoms_Å": {"Si": [1.62, 1.62], "O": [2.04, 2.04]}, "largest_move_of_a_host_atom_Å": 0.2, "the_cell's_moment_μB": 0, "highest_filled_orbital": {"eV": 2.11, "percent_on_the_guest": 40}, "lowest_empty_orbital": {"eV": 8.01, "percent_on_the_guest": 0}}}}}, "structure": {"host": {"relaxed_in": "r²SCAN", "relaxed_by": "our DFT code", "origin_choice": 2, "cell": {"a": 6.623, "c": 5.988}, "sites": [["Zr", "4a", 0, 0.75, 0.125], ["Si", "4b", 0, 0.25, 0.375], ["O", "16h", 0, 0.066, 0.1958]], "starting_structure": "a measured one from the Crystallography Open Database"}, "defect_in_r²SCAN": {"supercell_vectors_Å": [[6.623, -6.623, 5.988], [6.623, 6.623, 5.988], [-6.623, -6.623, 5.988]], "the_16_nearest_atoms_from_the_guest_by_charge_Å": {"+1": [["O", -1.02, 0.11, -0.1], ["O", 1.67, 0.12, 0.35], ["Si", -1.36, 1.45, 0.89], ["O", 0.7, 1.42, -1.77], ["O", 0.68, -2.0, -1.1], ["O", -0.16, -2.04, 1.25], ["Si", 1.92, 1.37, -0.68], ["O", -0.16, 1.48, 1.96], ["Zr", -1.41, -2.09, -0.67], ["Zr", 1.93, -2.01, 0.83], ["O", -1.43, 2.54, -0.28], ["Zr", -1.37, 1.38, -2.23], ["O", -1.38, -0.75, -2.54], ["O", 1.96, 2.56, 0.42], ["Zr", 1.93, 1.36, 2.35], ["Si", -1.38, -1.97, 2.33]], "-1": [["Si", 0.01, 1.46, -0.69], ["Si", 0.01, -1.46, 0.7], ["O", 0.01, 0.43, -1.99], ["O", 0.01, -0.43, 1.99], ["O", -1.24, -1.78, -0.35], ["O", -1.24, 1.78, 0.36], ["O", 1.26, 1.77, 0.36], ["O", 1.26, -1.78, -0.34], ["Zr", 0.01, -1.69, -2.27], ["Zr", 0.01, 1.69, 2.28], ["O", 0.01, 2.79, -1.77], ["O", 0.01, -2.78, 1.78], ["O", -3.28, 0.44, -1.17], ["O", -3.27, -0.44, 1.18], ["O", 3.3, 0.44, -1.17], ["O", 3.3, -0.44, 1.18]]}}}, "notes": {"on all the methods": ["Charges from +1 to −1 were calculated, in a supercell of 96 atoms whose images lie 11.1 Å apart. There, at one mean-value k-point, away from Γ, VASP relaxed 39 defect structures with PBEsol, and then, with r²SCAN, the best at each charge that the defect held. A relaxation stops, often at its first step in the second functional, once it is predicted to gain under 4 meV more in the first or 8 meV in the second (16 after its first step), and that gain is counted. One that runs out of steps may have up to 50 meV left. The size correction (after Kumagai and Oba) uses a static permittivity of 11.9 to 12.6 by axis. Of the structures in PBEsol, 24 began from random places, at charges of +1 and −1, and four of these came to no usable end. Where PBEsol left other forms near the best there, the lowest few were relaxed in r²SCAN too. Last, three in PBEsol began from the best structure of a nearby charge. That stage found no clearly lower state that is counted.", "Only its likeliest places and some random ones were calculated, so a lower one may have been missed.", "Only the nearest neighbours are listed, so longer bonds may be left out.", "Every value leaves out spin–orbit coupling, which in r²SCAN hardly changes the host's gap.", "The host was relaxed with its symmetry kept. On a coarser k-mesh that both codes took, VASP's gap with the supercell's PAW files differs from our DFT code's in HSE06 by +0.007 eV (+0.1%), and in DD-RSH-CAM by +0.024 eV (+0.3%).", "DD-RSH-CAM's share of exact exchange comes from the electronic permittivity in r²SCAN, and wasn't made self-consistent. Fitted to the screening in the random-phase approximation on r²SCAN's bands, its inverse range is 1.47 Å⁻¹.", "The search can still miss a lower structure. In 91 settled defects of a random sample, twelve further random starting structures at each charge that they held lowered the least energy at some Fermi level by over 0.1 eV in 11, in r²SCAN's first supercell. The median of those falls was 0.4 eV (17% of the gap), and the largest 1.9 eV. Counting unstable charges too, 27 of 424 states fell by over 0.1 eV. This record's values include no such further random structures.", "To scale any error here, 0.1 eV is 1.6% of this crystal's gap in HSE06. The tests and other runs of ours that the methods' notes cite mostly used earlier builds of the programs."], "on r²SCAN": ["Aligned by the mean electrostatic potential, HSE06's valence-band top lies 0.82 eV below r²SCAN's, and its conduction-band bottom 0.40 eV above r²SCAN's, whose gap is 5.23 eV with the supercell's settings. Unless it is said below, a deep level stays put while those edges move, so its depth changes by that edge's shift.", "With r²SCAN, VASP also relaxed the states that are stable or nearly so in a larger supercell, of 252 atoms whose images lie 14.5 Å apart, and corrected them likewise. That changed their energies by 0.00 eV at +1, −0.01 eV at 0 and −0.01 eV at −1. The results include those changes, while the structures are the first cell's. Any other charge takes the change of the nearest one that was repeated. Counting from the valence-band top, the first cell alone gave (+1/−1) at 4.64 eV.", "The level (+1/−1) takes more than one electron at once (negative U), and there the charge 0 lies 0.69 eV higher with its electron self-trapped (and its self-interaction taken out).", "At a charge of +1, it has 1 O at 1.03 Å. At a charge of −1, it has 2 Si at 1.62 Å.", "These further numbers aren't settled. The distortion that traps the electron costs 0.78 eV, so that its light would peak at 4.54 eV.", "With the Fermi level at the valence-band top, the formation energy is 3.41 eV at a charge of 0. By these runs that charge is never stable.", "H₂ is taken as no richer than at 1000 K and 1 bar, and all else is at 0 K. With the Fermi level less than 1.91 eV above the valence-band top its energy is below zero, so it would form until it had pushed the Fermi level back.", "HSE06 often makes so wide a gap too narrow, by a few tenths of an eV or, in the widest, by over 2 eV, so levels may lie further from one edge or both than is given, and one just inside the true gap may be missed. The edges' error also passes into the formation energies of charged states, and of those with a shallow or localised carrier.", "The chemical potentials rest on energies at 0 K in r²SCAN, by our DFT code, of the elements, the host and any competing phases, each relaxed within its symmetry and searched for lower magnetic states in small cells. Those phases were picked from lists of known and predicted crystals by earlier calculations and learned potentials' estimates, so one may have been missed. Unmeasured cells that seem to be only the host with a little of the guest weren't counted."], "on HSE06": ["Our DFT code then relaxed the perfect cell and four of the defect's structures in HSE06, on the same lattice. The perfect cell's atoms moved by up to 0.01 Å, which gained 0.01 eV, and the defect's structures were given the same moves beforehand. The valence-band top and the gap of 6.46 eV are HSE06's by our DFT code for the crystal's own cell, whose atoms were relaxed likewise, but on a k-mesh and with its symmetry kept. That widened the gap by 0.01 eV.", "At each structure's end our DFT code searched for a lower electronic state, with the net spin free. The atoms were held in that search, so it can miss a state that is lower only once they have moved. For the states that count it found none more than 0.03 eV lower.", "With r²SCAN, VASP also relaxed the states that are stable or nearly so in a larger supercell, of 252 atoms whose images lie 14.5 Å apart, and corrected them likewise. That changed their energies by 0.00 eV at +1, −0.01 eV at 0 and −0.01 eV at −1. HSE06 wasn't run in that cell, and its energies at those charges are given the same changes. Any other charge takes the change of the nearest one that was repeated.", "As the Fermi level rises through the gap, the defect's charge goes from +1 to −1. (+1/−1) lies 4.72 eV above the valence-band top and 1.74 eV below the conduction-band bottom. It takes more than one electron at once (negative U), and there the charge 0 lies 1.10 eV higher.", "Counting from the valence-band top, the study from r²SCAN's energies, in HSE06's gap of 6.45 eV on r²SCAN's structure, has (+1/−1) at 4.63 eV.", "At a charge of +1, it has 1 O at 1.01 Å. At a charge of −1, it has 2 Si at 1.62 Å.", "The defect's own relaxation in HSE06 gained 0.03 eV at +1, 0.01 eV at 0 and 0.01 eV at −1.", "From H₂ gas at 1000 K and 1 bar, whatever else that would form, H⁺ costs −2.01 eV with the Fermi level at the valence-band top.", "HSE06 often makes so wide a gap too narrow, by a few tenths of an eV or, in the widest, by over 2 eV, so levels may lie further from one edge or both than is given, and one just inside the true gap may be missed."], "on DD-RSH-CAM": ["Our DFT code then relaxed the perfect cell and four of the defect's structures in DD-RSH-CAM, on the same lattice. The perfect cell's atoms moved by up to 0.01 Å, which gained 0.12 eV, and the defect's structures were given the same moves beforehand. The valence-band top and the gap of 8.00 eV are DD-RSH-CAM's by our DFT code for the crystal's own cell, whose atoms were relaxed likewise, but on a k-mesh and with its symmetry kept. That narrowed the gap by 0.01 eV. DD-RSH-CAM's share of exact exchange falls from 100% at short range to 26% at long range, which is the inverse of the crystal's electronic permittivity, and is half way between at 0.3 Å. Where a band edge is made of d levels whose shell isn't full, DD-RSH-CAM's gap can be far too wide: by 1 to 3 eV in the monoxides from MnO to NiO (Liu et al., 2020, J. Phys.: Condens. Matter 32, 015502). In our tests it is 0.7 eV too wide in TiO₂, whose shell is empty, and in LiCoO₂, whose cobalt has no moment, it is 6.5 eV where HSE06 gives 4.2.", "At each structure's end our DFT code searched for a lower electronic state, with the net spin free. The atoms were held in that search, so it can miss a state that is lower only once they have moved. For the states that count it found none more than 0.03 eV lower.", "With r²SCAN, VASP also relaxed the states that are stable or nearly so in a larger supercell, of 252 atoms whose images lie 14.5 Å apart, and corrected them likewise. That changed their energies by 0.00 eV at +1, −0.01 eV at 0 and −0.01 eV at −1. DD-RSH-CAM wasn't run in that cell, and its energies at those charges are given the same changes. Any other charge takes the change of the nearest one that was repeated.", "As the Fermi level rises through the gap, the defect's charge goes from +1 to −1. (+1/−1) lies 5.85 eV above the valence-band top and 2.14 eV below the conduction-band bottom. It takes more than one electron at once (negative U), and there the charge 0 lies 0.86 eV higher.", "Counting from the valence-band top, the study from r²SCAN's energies, in HSE06's gap of 6.4 eV, has (+1/−1) at 4.63 eV. That puts (+1/−1) 1.81 eV below HSE06's conduction-band bottom.", "At a charge of +1, it has 1 O at 0.97 Å. At a charge of −1, it has 2 Si at 1.62 Å.", "The defect's own relaxation in DD-RSH-CAM gained 0.08 eV at +1, 0.06 eV at 0 and 0.02 eV at −1.", "From H₂ gas at 1000 K and 1 bar, whatever else that would form, H⁺ costs −3.16 eV with the Fermi level at the valence-band top."]}, "run_times": ["HSE06 single point, with a search for lower states, in our DFT code (96 atoms): 880 s on 8 vCPUs (Intel Xeon).", "HSE06 relaxation, with a search for lower states, in our DFT code, 5 runs (96 to 97 atoms): 360 to 1,740 s each on 8 vCPUs (AMD EPYC, Intel Xeon).", "HSE06 band edges of the host in our DFT code (12 atoms): 14 s on 16 vCPUs (AMD EPYC).", "HSE06 relaxation of the host's own cell in our DFT code (12 atoms): 37 s on 8 vCPUs (Intel Xeon).", "HSE06 band edges of the host in our DFT code (12 atoms): 145 s on 8 vCPUs (Intel Xeon).", "DD-RSH-CAM single point, with a search for lower states, in our DFT code (96 atoms): 1,802 s on 8 vCPUs (Intel Xeon).", "DD-RSH-CAM relaxation, with a search for lower states, in our DFT code, 5 runs (96 to 97 atoms): 1,737 to 3,579 s each on 8 vCPUs (AMD EPYC, Intel Xeon).", "DD-RSH-CAM band edges of the host in our DFT code (12 atoms): 18 s on 16 vCPUs (AMD EPYC).", "DD-RSH-CAM relaxation of the host's own cell in our DFT code (12 atoms): 68 s on 8 vCPUs (AMD EPYC).", "DD-RSH-CAM band edges of the host in our DFT code (12 atoms): 216 s on 8 vCPUs (Intel Xeon).", "HSE06 single point of a reference in our DFT code (2 atoms): 5 s on 8 vCPUs (AMD EPYC).", "DD-RSH-CAM single point of a reference in our DFT code (2 atoms): 8 s on 8 vCPUs (AMD EPYC).", "r²SCAN single point, with a search for lower states, in our DFT code, 3 runs (96 to 97 atoms): 44 to 177 s each on 8 vCPUs (AMD EPYC, Intel Xeon).", "r²SCAN single point of a reference in our DFT code (2 atoms): 4 s on 8 vCPUs (AMD EPYC).", "G₀W₀ of the host in our DFT code (12 atoms): 8 s on 16 vCPUs (AMD EPYC).", "G₀W₀ of a doped supercell in our DFT code, 2 runs (97 atoms): 97 to 105 s each on 16 vCPUs (Intel Xeon)."]}